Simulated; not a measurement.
{"formula": "TbAu3Al7", "space_group": "R-3c", "property": "Mössbauer parameters", "of": {"nucleus": "197Au"}, "method": {"name": "r²SCAN", "program": "our DFT code", "known_error": "Those of linear gold(I) were 11 to 38% too small, and those of square-planar gold(III) up to 1.9 mm/s off, most of all where the measured one is near zero."}, "notes": ["Spin–orbit coupling is left out, which can move the gradients at and beside Au. In our tests it moved some heavy elements' by next to nothing, and Bi's in Bi₂Se₃ by over half.", "Where the asymmetry is near 1, the signs and Vzz's axis say little.", "The line was fitted to shifts from −1.47 to +2.45 mm/s, so one outside that range may be further off.", "The remaining notes are on the crystal's structure and ground state.", "Tb is calculated as trivalent, with its 4f electrons held in the core, so their moment and levels are left out. Its PAW file is pslibrary's, regenerated with an added f projector that was set by agreement with VASP.", "The ground state's values with spin–orbit coupling are our DFT code's without it, plus the changes that VASP finds in r²SCAN, since our DFT code can't add it with our PAW files that hold 4f electrons in the core."], "structure": {"cell": {"a": 8.056, "c": 20.961}, "sites": [["Tb", "6b", 0, 0, 0], ["Au", "18e", 0.3248, 0, 0.25], ["Al", "6a", 0, 0, 0.25], ["Al", "36f", 0.0101, 0.205, 0.1371]], "relaxed_in": "r²SCAN", "starting_structure": "a measured one from the Crystallography Open Database"}, "values": {"sites": {"Au": {"isomer_shift_mm_per_s": null, "quadrupole_splitting_mm_per_s": -0.72, "Vzz_1e21_V_per_m2": -6.1, "asymmetry": 0.86, "Vzz_axis": "at 23° to its shortest bond (to Al)"}}}, "ground_state": {"method": "r²SCAN", "program": "our DFT code", "energy_above_hull_meV_per_atom": 0, "magnetic_order_without_4f_moments": "none"}, "notes_on_the_results": {"notes": ["The parameters are for atoms at rest. Velocities are for the γ ray of 77.3 keV. The splitting has the sign of eQVzz, for the ground level's tabulated quadrupole moment Q of +547 mb (Stone, IAEA, INDC(NDS)-0833, 2021).", "At Au the isomer shift comes out as +4.67 mm/s.", "At Au, a coarser mesh of k-points changes the quadrupole splitting by 0.05 mm/s.", "By Löwdin's projections in our DFT code, Au's d orbitals hold 9.49 electrons, and dxy + dx²−y² − (dxz + dyz)/2 − dz² is 0.00, with z along the axis of Vzz. These counts move charge from anions to cations, so they compare only between sites with like neighbours, and to about 0.03 electron. A positive imbalance makes Vzz more positive, but uneven p orbitals, which aren't counted, often outweigh it.", "The isomer shift is against a source in Pt, from the density at the nucleus by a straight line that is fitted to the measured shifts of 12 sites. It misses those by nearly a fifth of their range, so the shift isn't given as a value. Any hyperfine field from the 4f moments of Tb is left out."]}, "run_times": {"this_property": ["Our DFT code, r²SCAN single point with electric field gradients (22 atoms, 8×8×8 k-mesh): 2.8 min on 4 vCPUs (Intel Xeon).", "Our DFT code, r²SCAN single point with electric field gradients on a coarser k-mesh as a check (22 atoms, 6×6×6 k-mesh): 22 s on 4 vCPUs (Intel Xeon).", "Our DFT code, r²SCAN single point (22 atoms, 6×6×6 k-mesh): 14 s on 16 vCPUs (AMD EPYC).", "Together these used 16 vCPU-minutes."]}}